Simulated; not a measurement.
{"formula": "YSc2Au4In", "space_group": "R-3m", "property": "Mössbauer parameters", "of": {"nucleus": "197Au"}, "method": {"name": "r²SCAN", "program": "dft", "known_error": "Those of linear gold(I) were 11 to 38% too small, and those of square-planar gold(III) up to 1.9 mm/s off, most of all where the measured one is near zero."}, "notes": ["Spin–orbit coupling is left out, which can move the gradients at and beside Au and In. In our tests it moved some heavy elements' by next to nothing, and Bi's in Bi₂Se₃ by over half.", "The line was fitted to shifts from −1.47 to +2.45 mm/s, so one outside that range may be further off."], "structure": {"cell": {"a": 4.755, "c": 25.076}, "sites": [["Y", "3a", 0, 0, 0], ["Sc", "6c", 0, 0, 0.2422], ["Au", "6c", 0, 0, 0.1187], ["Au", "6c", 0, 0, 0.3849], ["In", "3b", 0, 0, 0.5]], "relaxed_in": "r²SCAN", "starting_structure": "a calculated one from the Alexandria database"}, "values": {"sites": {"Au1": {"isomer_shift_mm_per_s": null, "quadrupole_splitting_mm_per_s": -0.24, "Vzz_1e21_V_per_m2": -2.23, "asymmetry": 0, "Vzz_axis": "along c (along its bonds to Sc and Y)"}, "Au2": {"isomer_shift_mm_per_s": null, "quadrupole_splitting_mm_per_s": -0.8, "Vzz_1e21_V_per_m2": -7.58, "asymmetry": 0, "Vzz_axis": "along c (towards a neighbouring In)"}}}, "ground_state": {"method": "r²SCAN", "program": "dft", "energy_above_hull_meV_per_atom": 96, "magnetic_order": "none"}, "notes_on_the_results": {"notes": ["The parameters are for atoms at rest. Velocities are for the γ ray of 77.3 keV. The splitting has the sign of eQVzz, for the ground level's tabulated quadrupole moment Q of +547 mb (Stone, IAEA, INDC(NDS)-0833, 2021). A site's number counts its element's sites in the structure's order.", "At Au1 the isomer shift comes out as +5.16 mm/s.", "At Au2 the isomer shift comes out as +5.77 mm/s.", "By Löwdin's projections in the DFT code, Au1's d orbitals hold 9.60 electrons, and dxy + dx²−y² − (dxz + dyz)/2 − dz² is −0.01, with z along the axis of Vzz; Au2's d orbitals hold 9.62 electrons, and dxy + dx²−y² − (dxz + dyz)/2 − dz² is −0.01, with z along the axis of Vzz. These counts move charge from anions to cations, so they compare only between sites with like neighbours, and to about 0.03 electron. A positive imbalance makes Vzz more positive, but uneven p orbitals, which aren't counted, often outweigh it.", "The isomer shift is against a source in Pt, from the density at the nucleus by a straight line that is fitted to the measured shifts of 12 sites. It misses those by nearly a fifth of their range, so the shift isn't given as a value."]}, "run_times": {"this_property": ["r²SCAN single point with electric field gradients (8 atoms, 2,916 k-points): 1.7 min on 4 vCPUs (Intel Xeon).", "r²SCAN single point with electric field gradients on a coarser k-mesh as a check (8 atoms, 1,323 k-points): 26 s on 4 vCPUs (Intel Xeon).", "r²SCAN single point (8 atoms, 578 k-points): 22 s on 4 vCPUs (AMD EPYC).", "Together these used 9.9 vCPU-minutes."]}}